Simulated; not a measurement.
{"series": "Adatoms on two layers of pseudomorphic Ti on Ta(110)", "what_changes": "the adatom", "about": "These values are gathered from the members' own records, and the series may have further members that aren't given here. A pair of members is compared in the methods that have both. The methods disagree on it if two put it in opposite orders, each by more than any stated margin, and it's otherwise too close to tell if one is within that margin. Signs are counted likewise. A percentage is null where the mean size is within the margin. Agreement between methods doesn't show that they're right.", "quantities": [{"quantity": "barrier for hopping, in the easiest direction, in eV", "methods_and_checks": ["Plane-wave PAW in the DFT code. Sites and paths were searched on a learned potential that was corrected to each member's first method, and were converged in every semilocal one, while any hybrid's values are single points. A barrier for hopping is the highest saddle on the lowest route that was found from the adatom's lowest site to a copy of it, less that site's energy. On flat faces, mostly of metals, r²SCAN+rVV10's barriers have a median error of 26% against 87 measurements, which misses our mark of 20%. No strained, capped, alloyed or partly covered metal was among them."], "members": [{"member": "Ti", "PBEsol": 0.127, "r²SCAN+rVV10": 0.235, "RPBE": 0.143}, {"member": "Co", "note": "Its own record lists a doubt.", "PBEsol": 0.302, "r²SCAN+rVV10": 0.303, "RPBE": 0.269}, {"member": "Cu", "PBEsol": 0.246, "r²SCAN+rVV10": 0.13, "RPBE": 0.187}, {"member": "Mo", "note": "Its own record lists a doubt.", "PBEsol": 0.486, "r²SCAN+rVV10": 0.149, "RPBE": 0.261}, {"member": "Ru", "note": "Its own record lists a doubt.", "PBEsol": 0.476, "r²SCAN+rVV10": 0.373, "RPBE": 0.361}, {"member": "W", "note": "Its own record lists a doubt.", "PBEsol": 0.485, "r²SCAN+rVV10": 0.237, "RPBE": 0.271}], "agreement": {"margin": 0.02, "all methods": {"on_each_member's_sign": {"agree": 6, "disagree": 0}, "on_each_pair's_order": {"agree": 6, "disagree": 4, "too_close_to_tell": 5}}, "r²SCAN+rVV10 against PBEsol": {"on_each_member's_sign": {"agree": 6, "disagree": 0}, "on_each_pair's_order": {"agree": 6, "disagree": 4, "too_close_to_tell": 5}, "mean_difference": -0.116, "mean_absolute_difference_as_percent_of_the_mean_size": 43.0, "mean_absolute_difference_in_changes_between_members_as_percent_of_their_mean_size": 111.1}, "RPBE against PBEsol": {"on_each_member's_sign": {"agree": 6, "disagree": 0}, "on_each_pair's_order": {"agree": 10, "disagree": 0, "too_close_to_tell": 5}, "mean_difference": -0.105, "mean_absolute_difference_as_percent_of_the_mean_size": 31.2, "mean_absolute_difference_in_changes_between_members_as_percent_of_their_mean_size": 67.2}}}, {"quantity": "adsorption energy, in eV", "methods_and_checks": ["Plane-wave PAW in the DFT code. Sites and paths were searched on a learned potential that was corrected to each member's first method, and were converged in every semilocal one, while any hybrid's values are single points. An adsorption energy is from the clean slab and the free atom, and is negative where the atom binds. Against 26 measured adsorption energies of metal atoms, nearly all on metals, r²SCAN+rVV10's median error is 26% (0.53 eV; always guessing the measured median gives 15%), and it binds too strongly in 21. That misses our mark of 10%."], "members": [{"member": "Ti", "PBEsol": -4.691, "r²SCAN+rVV10": -4.156, "RPBE": -3.875}, {"member": "Co", "note": "Its own record lists a doubt.", "PBEsol": -5.52, "r²SCAN+rVV10": -4.446, "RPBE": -4.21}, {"member": "Cu", "PBEsol": -3.913, "r²SCAN+rVV10": -3.802, "RPBE": -3.108}, {"member": "Mo", "note": "Its own record lists a doubt.", "PBEsol": -5.455, "r²SCAN+rVV10": -4.107, "RPBE": -4.073}, {"member": "Ru", "note": "Its own record lists a doubt.", "PBEsol": -7.782, "r²SCAN+rVV10": -6.774, "RPBE": -6.279}, {"member": "W", "note": "Its own record lists a doubt.", "PBEsol": -6.664, "r²SCAN+rVV10": -5.63, "RPBE": -5.297}], "agreement": {"margin": 0.02, "all methods": {"on_each_member's_sign": {"agree": 6, "disagree": 0}, "on_each_pair's_order": {"agree": 14, "disagree": 1}}, "r²SCAN+rVV10 against PBEsol": {"on_each_member's_sign": {"agree": 6, "disagree": 0}, "on_each_pair's_order": {"agree": 14, "disagree": 1}, "mean_difference": 0.852, "mean_absolute_difference_as_percent_of_the_mean_size": 15.0, "mean_absolute_difference_in_changes_between_members_as_percent_of_their_mean_size": 30.9}, "RPBE against PBEsol": {"on_each_member's_sign": {"agree": 6, "disagree": 0}, "on_each_pair's_order": {"agree": 15, "disagree": 0}, "mean_difference": 1.2, "mean_absolute_difference_as_percent_of_the_mean_size": 21.1, "mean_absolute_difference_in_changes_between_members_as_percent_of_their_mean_size": 20.7}}}, {"quantity": "barrier for exchange with a surface atom, in eV", "methods_and_checks": ["Plane-wave PAW in the DFT code. Sites and paths were searched on a learned potential that was corrected to each member's first method, and were converged in every semilocal one, while any hybrid's values are single points. In an exchange the adatom takes a surface atom's place, and that atom becomes the adatom. On flat faces, mostly of metals, r²SCAN+rVV10's barriers have a median error of 26% against 87 measurements, which misses our mark of 20%. No strained, capped, alloyed or partly covered metal was among them."], "members": [{"member": "Co", "note": "Its own record lists a doubt.", "PBEsol": 0.576, "r²SCAN+rVV10": 0.782, "RPBE": 0.782}, {"member": "Ru", "note": "Its own record lists a doubt.", "PBEsol": 0.872, "r²SCAN+rVV10": 1.075, "RPBE": 1.146}, {"member": "W", "note": "Its own record lists a doubt.", "PBEsol": 0.689, "RPBE": 0.92}], "agreement": {"margin": 0.02, "all methods": {"on_each_member's_sign": {"agree": 3, "disagree": 0}, "on_each_pair's_order": {"agree": 3, "disagree": 0}}, "RPBE against PBEsol": {"on_each_member's_sign": {"agree": 3, "disagree": 0}, "on_each_pair's_order": {"agree": 3, "disagree": 0}, "mean_difference": 0.237, "mean_absolute_difference_as_percent_of_the_mean_size": 33.3, "mean_absolute_difference_in_changes_between_members_as_percent_of_their_mean_size": 23.0}, "r²SCAN+rVV10 against PBEsol": {"on_each_member's_sign": {"agree": 2, "disagree": 0}, "on_each_pair's_order": {"agree": 1, "disagree": 0}, "mean_difference": 0.205, "mean_absolute_difference_as_percent_of_the_mean_size": 28.2, "mean_absolute_difference_in_changes_between_members_as_percent_of_their_mean_size": 1.0}}}]}